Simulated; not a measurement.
{"material": "amorphous SiO₂/largely crystalline HfO₂ with an oxide layer of 50% Ac and 50% Zr", "family": "dipole layers between amorphous silica and largely crystalline hafnia", "design": {"dopant": "Zr", "codopant": "Ac", "share": 50}, "added_cations_1e14_per_cm2": {"Ac": 3.63, "Zr": 3.63}, "method": "Learned potentials made this structure. NEP89 quenched the two films, and PET-MAD relaxed them, and then, with every mass set to 25 u, melted the middle of the stack at 5000 K, held it at 3200 K for 4.5 ps, cooled it to 1400 K in 9 ps and then to 100 K, and relaxed it. r²SCAN at 500 eV (PAW, Γ point, dipole correction) then relaxed it for up to 12 steps, towards 0.12 eV/Å. Atoms tagged 0 stayed where the potentials put them, and those tagged 2 moved as one body. The undoped stacks' and crystalline oxides' values were calculated beforehand in the DFT code, with the same PAW files. A threshold shift is the vacuum step of a blank, which is the same stack with a layer of HfO₂, less this stack's.", "check_against_measurements": "This method missed its check: for six elements, differences between mean shifts were 0.32 V off, where 0.25 was allowed and predicting no change gives 0.44. That supports a large change's direction, and not its size. The other quantities are unchecked. No measured shift was compared for Ac. No measured shift was compared for Zr.", "limits": "There is no silicon channel, gate metal or fixed charge, and the layer was put at the interface by hand. The potentials have no explicit long-range electrostatics. PET-MAD's energies favour large dipoles more than r²SCAN's do, so it probably exaggerates differences between layers. The slab's free faces can set its gap. The melt's height is fixed by an assumed volume for each oxide, which the added thickness mostly repeats.", "note": "This is one small glass. Its step scatters from glass to glass by 0.6 to 1.2 V, depending on the layer, so only the mean of many is a prediction. A state's shares are as the DFT code divides it among the atoms, and another division would give other shares.", "zero_of_the_shifts": "The blank only adds HfO₂ to HfO₂, which should shift nothing, yet its vacuum step lies 0.26 ± 0.05 V from that of the stack with no layer, for an unknown cause. So the zero of these shifts is unsure by about that much, and those from the blank were mostly more negative than the measured ones.", "threshold_shift_of_all_cells_V": {"mean": -0.488, "standard_error": 0.071, "cells": 126, "mean_from_the_stack_with_no_layer": -0.225}, "r2SCAN": {"vacuum_step_hafnia_less_silica_eV": -2.643, "slab_gap_eV": 3.564, "highest_filled_state_shares": {"Si": 0.03, "O": 0.95, "Hf": 0.0, "Ac": 0.01, "Zr": 0.0}, "lowest_empty_state_shares": {"Si": 0.0, "O": 0.39, "Hf": 0.61, "Ac": 0.0, "Zr": 0.0}, "threshold_shift_V": 0.864, "largest_force_left_eV_per_angstrom": 0.079, "dopants": {"Ac": {"effective_coordination_number": 4.69, "oxygen_bond_angstrom": 2.476, "share_of_its_oxygens_on_Si": 0.58, "share_of_its_oxygens_on_Hf": 0.37}, "Zr": {"effective_coordination_number": 5.36, "oxygen_bond_angstrom": 2.085, "share_of_its_oxygens_on_Si": 0.38, "share_of_its_oxygens_on_Hf": 0.57}}, "Si_O_Si_bridges": 40, "oxygens_on_one_Si": 16, "O_O_bonds": 0}, "structure_from_the_learned_potentials": {"cell_angstrom": [10.5, 10.5, 30.0], "elements": "Si O O Si O O O O O O O O O O Si O O O O Si O Si O Si O O O Si O O Si O Si Si O O O O O Si O O Si Si Si Si Si O O O O O O Si Si O O O Si Si Si Si O O O O O O Si Si O O O O O Hf O O Hf Hf O O O Hf Hf O Hf O Hf O O Hf O O O O O O O O O O Hf Hf O Hf O Hf Hf Hf O O Hf O O O O O O O O Hf O O O O O O Hf O O Hf O Hf Hf O Hf O Hf Hf Hf O O O Ac O Zr O O Zr Zr O O O O O Ac O O O Ac Zr Ac O O O", "tags": "0110000011001011011111110101001001100110111010111110011011000011000001101222211212122212221112222212212111211111211122111211212112221111222121221111111111111111111111", "positions_angstrom": [[5.218, 5.362, 8.232], [7.929, 5.444, 13.456], [8.102, 3.841, 9.549], [4.324, 3.213, 6.343], [1.137, 1.319, 6.159], [6.629, 0.207, 6.361], [0.399, 10.289, 8.313], [4.559, 6.758, 7.673], [0.113, 4.58, 9.937], [4.081, 1.909, 11.595], [2.836, 3.386, 5.701], [2.194, 7.564, 6.889], [0.831, 8.609, 10.358], [7.838, 1.337, 8.479], [0.857, 3.154, 9.358], [8.341, 6.443, 9.866], [4.456, 1.588, 6.472], [8.826, 9.021, 9.775], [3.583, 1.489, 15.557], [10.002, 10.4, 14.906], [5.296, 5.417, 9.833], [4.845, 9.41, 9.538], [4.208, 9.854, 10.992], [5.134, 6.229, 13.974], [0.028, 6.51, 5.74], [9.396, 0.155, 13.444], [10.154, 7.907, 7.894], [10.478, 7.544, 14.694], [5.563, 3.87, 5.467], [4.366, 4.037, 7.766], [2.808, 2.911, 11.711], [4.326, 9.26, 6.52], [7.028, 4.199, 6.169], [9.108, 5.101, 9.324], [7.755, 7.805, 11.983], [3.38, 8.829, 8.885], [7.637, 2.713, 6.377], [3.429, 6.939, 11.02], [6.122, 1.927, 14.31], [1.472, 2.885, 6.438], [3.375, 4.386, 11.38], [6.209, 8.448, 9.814], [4.913, 0.898, 14.839], [0.607, 7.782, 6.571], [7.735, 7.032, 13.424], [0.201, 0.11, 6.692], [7.754, 7.934, 10.329], [5.328, 5.814, 12.418], [0.319, 1.106, 15.667], [5.503, 4.984, 14.959], [0.496, 9.096, 14.762], [1.792, 2.91, 8.029], [9.182, 0.542, 6.38], [4.344, 5.644, 11.136], [8.571, 2.271, 9.569], [9.522, 5.233, 7.79], [3.684, 6.817, 14.329], [1.748, 2.561, 10.537], [10.381, 8.952, 9.126], [7.81, 1.194, 6.877], [5.103, 0.162, 6.913], [3.623, 8.076, 7.46], [10.087, 2.238, 9.023], [8.531, 1.822, 11.105], [5.194, 0.178, 8.521], [0.514, 9.245, 5.856], [6.644, 5.122, 7.464], [0.252, 3.848, 5.964], [9.777, 5.136, 6.203], [4.766, 0.524, 12.012], [1.985, 2.876, 13.064], [8.309, 4.967, 5.481], [0.238, 9.829, 20.823], [5.522, 8.507, 22.708], [5.523, 5.788, 22.524], [2.026, 7.043, 24.106], [2.025, 5.789, 22.524], [7.383, 5.368, 17.09], [8.928, 6.164, 20.414], [5.52, 1.787, 24.097], [7.628, 2.719, 16.845], [3.77, 0.494, 24.462], [1.992, 9.892, 18.818], [7.271, 9.625, 22.994], [0.272, 4.38, 23.012], [2.019, 3.262, 22.715], [2.118, 2.463, 16.456], [7.269, 2.935, 24.531], [9.019, 1.788, 24.1], [9.022, 3.266, 22.719], [3.615, 3.608, 17.238], [3.883, 3.382, 19.225], [0.37, 1.88, 20.675], [7.271, 8.189, 24.528], [2.015, 0.539, 22.511], [9.026, 5.794, 22.53], [9.019, 0.54, 22.511], [2.024, 8.51, 22.708], [0.206, 7.223, 20.604], [0.27, 2.934, 24.533], [5.52, 0.537, 22.51], [5.812, 2.326, 19.202], [3.772, 4.377, 23.004], [2.092, 0.747, 20.367], [8.527, 2.9, 13.813], [5.59, 6.023, 20.482], [3.774, 8.191, 24.526], [1.992, 6.066, 20.411], [7.199, 3.758, 18.633], [9.318, 5.777, 17.096], [7.317, 10.38, 20.781], [3.747, 9.852, 20.822], [5.523, 7.041, 24.107], [7.339, 4.61, 20.728], [9.557, 10.356, 18.577], [1.882, 7.365, 18.684], [7.269, 0.493, 24.467], [3.775, 5.746, 24.479], [5.358, 9.837, 18.756], [4.478, 7.653, 17.426], [1.653, 4.089, 15.502], [3.773, 9.626, 22.99], [5.426, 4.852, 18.87], [3.781, 1.85, 20.613], [7.273, 5.746, 24.484], [7.195, 7.167, 20.274], [9.023, 8.512, 22.716], [9.258, 4.773, 18.849], [0.382, 3.369, 19.341], [5.522, 3.262, 22.712], [0.28, 5.747, 24.487], [2.019, 1.787, 24.098], [2.121, 2.143, 18.758], [5.453, 0.597, 20.315], [9.143, 0.685, 20.418], [3.732, 4.656, 20.875], [0.274, 9.628, 22.992], [0.267, 0.493, 24.467], [9.025, 7.044, 24.112], [0.29, 8.624, 19.108], [7.272, 4.38, 23.009], [6.341, 0.441, 11.881], [3.77, 2.935, 24.528], [0.277, 8.19, 24.526], [2.2, 8.383, 12.142], [0.66, 6.788, 13.455], [9.207, 1.434, 17.173], [3.879, 7.152, 20.334], [9.298, 4.613, 15.527], [3.664, 8.648, 18.957], [7.343, 3.995, 15.056], [5.608, 10.269, 15.753], [0.341, 6.848, 16.115], [0.275, 4.708, 20.916], [0.108, 2.856, 17.406], [1.95, 4.7, 18.956], [0.148, 4.229, 13.543], [8.703, 2.276, 19.223], [9.257, 7.416, 18.435], [6.326, 7.392, 14.238], [6.582, 8.632, 16.822], [7.851, 1.289, 12.863], [2.977, 5.871, 16.469], [8.837, 7.643, 14.526], [4.27, 0.099, 13.496], [8.736, 10.276, 15.963]]}, "structure_after_r2SCAN": {"cell_angstrom": [10.5, 10.5, 30.0], "elements": "Si O O Si O O O O O O O O O O Si O O O O Si O Si O Si O O O Si O O Si O Si Si O O O O O Si O O Si Si Si Si Si O O O O O O Si Si O O O Si Si Si Si O O O O O O Si Si O O O O O Hf O O Hf Hf O O O Hf Hf O Hf O Hf O O Hf O O O O O O O O O O Hf Hf O Hf O Hf Hf Hf O O Hf O O O O O O O O Hf O O O O O O Hf O O Hf O Hf Hf O Hf O Hf Hf Hf O O O Ac O Zr O O Zr Zr O O O O O Ac O O O Ac Zr Ac O O O", "tags": "0110000011001011011111110101001001100110111010111110011011000011000001101222211212122212221112222212212111211111211122111211212112221111222121221111111111111111111111", "positions_angstrom": [[5.218, 5.362, 8.232], [8.008, 5.62, 13.388], [8.081, 3.88, 9.515], [4.324, 3.213, 6.343], [1.137, 1.319, 6.159], [6.629, 0.207, 6.361], [0.399, 10.289, 8.313], [4.559, 6.758, 7.673], [0.087, 4.618, 9.947], [4.16, 2.017, 11.392], [2.836, 3.386, 5.701], [2.194, 7.564, 6.889], [0.797, 8.594, 10.362], [7.838, 1.337, 8.479], [0.852, 3.2, 9.346], [8.338, 6.483, 9.855], [4.456, 1.588, 6.472], [8.809, 9.078, 9.689], [3.734, 1.58, 15.535], [10.132, 10.609, 14.715], [5.308, 5.368, 9.823], [4.846, 9.406, 9.517], [4.249, 9.922, 10.955], [5.214, 6.416, 13.838], [0.028, 6.51, 5.74], [9.45, 0.328, 13.29], [10.154, 7.907, 7.894], [10.568, 7.736, 14.548], [5.563, 3.87, 5.467], [4.366, 4.037, 7.766], [2.874, 2.958, 11.694], [4.326, 9.26, 6.52], [7.028, 4.199, 6.169], [9.091, 5.138, 9.315], [7.863, 7.951, 11.921], [3.38, 8.829, 8.885], [7.637, 2.713, 6.377], [3.513, 7.011, 10.94], [6.152, 2.187, 14.16], [1.472, 2.885, 6.438], [3.363, 4.485, 11.465], [6.206, 8.451, 9.799], [5.023, 1.081, 14.7], [0.607, 7.782, 6.571], [7.822, 7.205, 13.35], [0.201, 0.11, 6.692], [7.767, 7.994, 10.27], [5.434, 5.885, 12.331], [0.444, 1.336, 15.439], [5.569, 5.22, 14.883], [0.604, 9.29, 14.538], [1.792, 2.91, 8.029], [9.182, 0.542, 6.38], [4.373, 5.699, 11.11], [8.571, 2.319, 9.519], [9.522, 5.233, 7.79], [3.768, 7.05, 14.116], [1.721, 2.676, 10.576], [10.381, 8.952, 9.126], [7.81, 1.194, 6.877], [5.103, 0.162, 6.913], [3.623, 8.076, 7.46], [10.09, 2.287, 8.98], [8.578, 1.916, 11.064], [5.194, 0.178, 8.521], [0.514, 9.245, 5.856], [6.644, 5.122, 7.464], [0.252, 3.848, 5.964], [9.777, 5.136, 6.203], [4.819, 0.642, 11.892], [2.127, 2.796, 13.084], [8.309, 4.967, 5.481], [0.462, 10.11, 20.61], [5.738, 8.826, 22.483], [5.74, 6.107, 22.299], [2.242, 7.361, 23.881], [2.241, 6.108, 22.299], [7.531, 5.66, 16.901], [9.15, 6.448, 20.159], [5.736, 2.106, 23.872], [7.774, 2.963, 16.678], [3.987, 0.813, 24.237], [2.191, 10.163, 18.585], [7.488, 9.944, 22.769], [0.489, 4.699, 22.786], [2.236, 3.581, 22.49], [2.269, 2.692, 16.234], [7.485, 3.253, 24.306], [9.235, 2.106, 23.875], [9.238, 3.584, 22.494], [3.783, 3.811, 17.034], [4.087, 3.634, 19.002], [0.56, 2.154, 20.467], [7.488, 8.508, 24.303], [2.232, 0.858, 22.286], [9.242, 6.112, 22.305], [9.235, 0.859, 22.286], [2.24, 8.828, 22.482], [0.425, 7.512, 20.421], [0.486, 3.253, 24.308], [5.737, 0.855, 22.285], [6.014, 2.589, 19.006], [3.988, 4.696, 22.779], [2.287, 1.01, 20.131], [8.598, 3.06, 13.707], [5.794, 6.299, 20.245], [3.99, 8.51, 24.302], [2.212, 6.352, 20.181], [7.385, 4.023, 18.43], [9.466, 6.013, 16.854], [7.521, 10.646, 20.592], [3.949, 10.134, 20.611], [5.739, 7.36, 23.882], [7.544, 4.893, 20.514], [9.766, 10.609, 18.378], [2.093, 7.631, 18.498], [7.485, 0.811, 24.242], [3.992, 6.064, 24.254], [5.562, 10.119, 18.544], [4.682, 7.891, 17.252], [1.797, 4.324, 15.316], [3.989, 9.944, 22.765], [5.607, 5.108, 18.652], [3.982, 2.115, 20.393], [7.489, 6.065, 24.259], [7.396, 7.433, 20.078], [9.239, 8.831, 22.491], [9.456, 5.008, 18.612], [0.592, 3.631, 19.127], [5.739, 3.58, 22.487], [0.496, 6.065, 24.262], [2.235, 2.106, 23.874], [2.304, 2.407, 18.58], [5.661, 0.865, 20.083], [9.345, 0.952, 20.189], [3.942, 4.934, 20.664], [0.49, 9.946, 22.767], [0.484, 0.811, 24.242], [9.241, 7.363, 23.887], [0.496, 8.878, 18.899], [7.488, 4.698, 22.784], [6.393, 0.539, 11.8], [3.986, 3.254, 24.303], [0.493, 8.509, 24.301], [2.298, 8.505, 12.101], [0.666, 6.907, 13.327], [9.363, 1.671, 16.967], [4.1, 7.435, 20.124], [9.458, 4.771, 15.379], [3.88, 8.926, 18.722], [7.433, 4.2, 14.892], [5.855, 10.46, 15.492], [0.493, 7.129, 15.991], [0.472, 4.994, 20.693], [0.294, 3.04, 17.226], [2.16, 4.964, 18.75], [0.272, 4.322, 13.326], [8.861, 2.523, 19.028], [9.457, 7.648, 18.293], [6.399, 7.585, 14.105], [6.833, 8.808, 16.58], [7.862, 1.437, 12.798], [3.161, 6.093, 16.297], [8.903, 7.808, 14.5], [4.307, 0.313, 13.39], [8.909, 10.479, 15.822]]}, "run_times": ["melt and quench of 2 cells with the learned potential PET-MAD, 64 runs (166 atoms): 3,029 to 5,940 s each on 4 vCPUs (AMD EPYC, Intel Xeon).", "r²SCAN relaxation, 128 runs (166 atoms): 300 to 3,095 s each on 16 vCPUs (AMD EPYC, Intel Xeon).", "HSE06 single point, 4 runs (166 atoms): 790 to 1,558 s each on 16 vCPUs (AMD EPYC, Intel Xeon)."]}